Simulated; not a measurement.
{"property": "capture of carriers at a defect's level", "host": "bixbyite Y₂O₃", "formula": "Y2O3", "space_group": "Ia-3", "defect": "N on a site of O", "symbol": "N_O", "level": "(+1/0)", "series": ["Capture at the levels of N_O in bixbyite Y₂O₃", "Capture at the (+1/0) level of N_O in bixbyite Y₂O₃, alone and with a neighbouring defect", "Capture at the (+1/0) level of defects on a site of O in bixbyite Y₂O₃", "Capture at the (+1/0) level of N on an anion's site, in several hosts"], "method": "Every value is calculated by DFT, and not measured, in our plane-wave PAW DFT code. Each is under its method's name: the screened hybrid HSE06; DD-r²SCAN, which is r²SCAN with a share of 1/ε∞ = 0.267 of unscreened exact exchange; the middle-range hybrid HISS; or plain r²SCAN, whose gap is too narrow. The cell has 160 sites, on r²SCAN's lattice, with one mean-value k-point and smooth cutoffs centred on 510 eV (HSE06 and HISS) and 540 eV (DD-r²SCAN and r²SCAN). Each charge's start came from a search of many sites, shapes and spins in r²SCAN and HSE06, on an earlier build. HSE06 relaxed those starts. To find two states that a downhill path joins, one charge's structure is then given the other charge and relaxed. Each method relaxed both states at those spins, and followed each along the line through the minima, with closed shells kept unpolarised. Lower electronic states were searched for at both minima's structures, and not at the other points. The points take a looser SCF tolerance than the default, which moved a test's energy by under 0.2 meV. Where the carrier leaves its orbital on the defect, the difference of the two curves is extended as a straight line. Levels have Kumagai and Oba's correction (Phys. Rev. B 89, 195205), and count from that method's own band edges. The ions beyond the cell are added, as a second vibration that a point charge displaces, to the relaxation energies, Huang–Rhys factors, light, barriers and cross-sections. Cross-sections follow Alkauskas, Yan and Van de Walle (Phys. Rev. B 90, 075202), on each method's anharmonic curves. All take HSE06's electron–phonon coupling with the bands within 26 meV of the edge, uncorrected for the cell's charge, and a point charge's Sommerfeld factor at HSE06's harmonic mean mass. That analysis is by our own code. There is no spin–orbit coupling, dispersion term, vibrational entropy or narrowing of the gap by vibrations.", "lab_check": {"result": "This kind missed most of the marks that were set before it was compared with measurements. Only its levels passed. The figures are HSE06's, mostly for Si, Ge and GaN, and no gate oxide or silicon nitride was checked.", "levels": "Passed in HSE06 and DD-r²SCAN, and missed in the other two. 55 of 57 were found, and missed by 0.13 eV on average (10% of the gap), and by up to 0.67. DD-r²SCAN's missed by 0.13, HISS's by 0.18 and r²SCAN's by 0.28. Differences within a host missed by 0.14 eV, which is 90% of their mean size, though those over 0.2 eV had the right sign in 93% of pairs. The only three in oxides (Ga₂O₃ and ZnO) were all about 0.4 eV too shallow (34 to 71% of their depth). HSE06's gaps of GaN and AlN are 8% too narrow, and the other hybrids' 5 to 16% too wide. Oxides' gaps may be further off.", "relaxation_energies": "Missed. 20 were too large by 0.17 eV on average (53% of the measured mean), as an offset and not a factor, and the other hybrids' were larger still. In GaN about 0.07 eV of that comes from how the measured ones are defined. Changes within a host were good to 28%, and those over 0.1 eV had the right sign in 96% of pairs. Ten phonon energies were 37% too low, largely as they leave out the ions beyond the cell.", "light": "Missed. All 16 energies were too low, by 0.45 eV on average (17%; DD-r²SCAN's missed by 12% and HISS's by 11%) and by up to 1.3 in ZnO, though changes over 0.2 eV within a host all had the right sign. Ten widths in GaN were within 11% on average, but their order was unreliable.", "cross_sections": "Missed badly. 30 of 44 got a value. The 16 that release under three times their relaxation energy were off by a median factor of 10, and by up to 10⁵. The other 14 were off by a median factor of about 6,000, and by up to 10¹⁰ or more, nearly all too low, as were all 7 at attractive centres.", "barriers": "Missed. The cross-sections' own had a value for only 11, which missed by 0.02 eV on average, or as much as their size. Of the 16 classical barriers on the curves, 8 were under 0.1 eV, and the rest were 0.12 to 2.3 eV. So a high barrier or a small cross-section here doesn't show that the real capture is slow."}, "known_error": "A random sample, of 69 levels of 25 defects, was repeated in HSE06 in a cell about twice as large, at one k-point. In gaps over 2 eV the levels moved by 0.3% of the gap on average, the relaxation energies by 1.5% of their mean and the barriers by 5% of theirs. In narrower gaps those were 1.3%, 7% and 27%, the last mostly in a few cases. Cross-sections typically moved under twofold, but at worst by over 10⁵ (in Ge). By the later, fuller set of those repeats, about one in nine distances between the minima, and one in seven Huang–Rhys factors, moved by 10% or more. Searching 26 crossings in all coordinates changed their barriers by about 20% of their mean, and lowered 5 by over 0.1 eV. In a small cell, VASP's HSE06 repeated 172 sums of the two relaxation energies to 0.3% of their mean in the wider gaps, and to 0.5% in the narrower. In one more it ended in another electronic state, and was 55% higher. A barrier that rests on an extended curve is rough. Searching 61 defects again, with three times the random moves, found a lower state at 7 of their 183 stable charges (4%).", "definitions": "Q is the mass-weighted distance along the straight line from the higher charge's minimum (x = 0) to the lower's (x = 1). A charge's relaxation energy is its energy at the other's structure above its own minimum. Its phonon energy is from the cell's curvature along Q about that minimum, and its Huang–Rhys factor counts the phonons in its relaxation. A barrier on the curves is the least classical energy at which the two states meet, with the carrier at its band's edge. Tunnelling or a crossing off the line can make a real activation energy far lower, and a repulsive centre's field adds to it. Marcus's is (released − λ)²/4λ, for the mean relaxation energy λ, where the two are within twofold. A capture is inverted if it releases more than the final charge's relaxation energy. Light's energies are vertical ones, between the level and that band's edge. They're given where they lie in the gap and both charges keep the carrier on the defect, and don't show that it glows. A width is at half height, for a Gaussian. It takes one vibration along the line for all those in the cell, and so is narrower than they would give wherever soft and stiff ones both take part. A cross-section is for direct capture by many phonons alone, into one final structure, and is the coefficient over √(3kT/m), with the density-of-states mass. It leaves out capture through excited or hydrogen-like states, other vibrations, Auger capture and light, so a real one can be far larger. The carrier is taken to be in its band, though many oxides trap holes by themselves. A host's atom between the sites, with an empty site beside it, has sometimes just swung aside by about 1 Å, with its bonds whole. A small v is a vacancy.", "notes_with_values_in_HSE06_unless_they_name_another_method": ["In this host HSE06 traps a hole with no defect, about 0.13 eV from its band's edge. So a defect binds one only by as much as its level is deeper than that.", "Some of these results are doubtful; see the notes after them."], "band_gap_eV": {"HSE06": 5.66, "DD-r²SCAN": 6.82, "HISS": 6.42, "r²SCAN": 4.67}, "level_above_valence_band_eV": {"HSE06": 1.49, "DD-r²SCAN": 1.87, "HISS": 1.85, "r²SCAN": 0.57}, "distance_between_the_minima_u½Å": {"HSE06": 5.6, "DD-r²SCAN": 5.57, "HISS": 5.64, "r²SCAN": 5.46}, "longest_move_of_an_atom_Å": {"HSE06": 0.82, "DD-r²SCAN": 0.81, "HISS": 0.83, "r²SCAN": 0.78}, "part_of_each_relaxation_energy_from_ions_beyond_the_cell_eV": 0.29, "states": [{"charge": 1, "net_spin_μB": 0, "structure_in_HSE06": "One N lies 0.84 Å from a 4-fold site of O, with 1 O at 1.56 Å and 3 Y at 2.23 to 2.42 Å. Of the host's other atoms, these have drawn apart: Y–O from 2.33 to 3.27 Å.", "relaxation_is_a_rough_one_from_an_extended_curve_in": "r²SCAN", "relaxation_energy_eV": {"HSE06": 1.96, "DD-r²SCAN": 2.13, "HISS": 2.18, "r²SCAN": 1.37}, "phonon_energy_meV": {"HSE06": 74, "DD-r²SCAN": 73, "HISS": 78, "r²SCAN": 65}, "Huang_Rhys_factor": {"HSE06": 27.0, "DD-r²SCAN": 29.0, "HISS": 28.0, "r²SCAN": 20.0}}, {"charge": 0, "net_spin_μB": 1, "structure_in_HSE06": "One N lies on a 4-fold site of O, with 4 Y at 2.29 to 2.42 Å and 3 O at 2.94 to 2.95 Å.", "relaxation_energy_eV": {"HSE06": 4.23, "DD-r²SCAN": 4.66, "HISS": 4.74, "r²SCAN": 4.08}, "phonon_energy_meV": {"HSE06": 39, "DD-r²SCAN": 40, "HISS": 41, "r²SCAN": 38}, "Huang_Rhys_factor": {"HSE06": 100.0, "DD-r²SCAN": 110.0, "HISS": 110.0, "r²SCAN": 100.0}}], "electron_capture": {"reaction": "N_O(+1) + e⁻ → N_O(0)", "centre": "attractive", "energy_released_eV": {"HSE06": 4.17, "DD-r²SCAN": 4.94, "HISS": 4.57, "r²SCAN": 4.11}, "barrier_rests_on_an_extended_curve_in": "HSE06, DD-r²SCAN, HISS and r²SCAN", "barrier_on_the_curves_eV": {"HSE06": 0.01, "DD-r²SCAN": 0.0, "HISS": 0.02, "r²SCAN": 0.0}, "emitted_light_eV": {"DD-r²SCAN": 0.28}, "no_cross_section": "No usable electron–phonon coupling was obtained."}, "hole_capture": {"reaction": "N_O(0) + h⁺ → N_O(+1)", "centre": "neutral", "energy_released_eV": {"HSE06": 1.49, "DD-r²SCAN": 1.87, "HISS": 1.85, "r²SCAN": 0.57}, "barrier_on_the_curves_eV": {"DD-r²SCAN": 0.04, "HISS": 0.06}, "absorbed_light_that_frees_the_carrier_eV": {"DD-r²SCAN": 6.53, "r²SCAN": 4.65}, "doubts_on_the_cross_section": "The coupling was taken at a minimum beyond the stretch over which the curves follow one orbital, so it may be another orbital's.", "direct_multiphonon_cross_section_at_300_K_cm²": {"HSE06": 2.4e-16, "DD-r²SCAN": 9.6e-15, "HISS": 4.8e-15, "r²SCAN": 3.5e-21}, "its_range_among_the_hybrids_in_decades": 1.6, "in_HSE06": {"coupling_eV_per_u½Å": 0.0096, "coupling_taken_at": "N_O(+1)", "Sommerfeld_factor_at_300_K": 1.0, "coefficient_at_300_K_cm³_per_s": 1.6e-09, "cross_section_cm²": {"150 K": 2.3e-17, "450 K": 6.5e-16}, "its_activation_energy_near_300_K_eV": 0.08}}, "agreement_between_methods": {"the_level_lies": {"in the gap's lower half": "HSE06, DD-r²SCAN, HISS and r²SCAN"}, "the_lower_barrier_on_the_curves_is": {"the electron's": "HSE06 and r²SCAN", "neither, within 0.05 eV or both too high": "DD-r²SCAN and HISS"}, "the_electron's_capture_is": {"not inverted": "HSE06 and HISS", "inverted": "DD-r²SCAN and r²SCAN"}, "the_hole's_capture_is": {"not inverted": "HSE06, DD-r²SCAN, HISS and r²SCAN"}, "range_of_λ_among_the_hybrids_as_percent_of_its_mean": 11}, "atoms_in_HSE06": {"orbital_that_takes_the_carrier": "By Löwdin's projections at x = 0.43 and one k-point, which can make like atoms differ, it has 56% on N1 (mostly p) and 22% on O1 (mostly p), and 1% on the half of the atoms that is furthest from the defect.", "bonds_and_near_distances_that_change_most_Å_from_+1_to_0": ["N1–O1 1.562 → 3.043", "Y7–O1 3.270 → 2.331", "Y4–N1 3.266 → 2.420", "Y6–O1 2.445 → 2.269", "Y5–O1 2.426 → 2.287", "Y7–O4 2.132 → 2.247"], "columns": "atom | place at x = 0, in Å from the defect's middle | move to x = 1, in Å | moments at x = 0 and 1, in μB | Bader charges likewise", "nearest_atoms": ["N1 | 0.00 0.00 0.00 | -0.51 -0.50 -0.27 | 0.00 0.74 | -1.13 -1.43", "O1 | 1.04 1.17 -0.01 | 0.52 0.57 -0.29 | 0.00 0.03 | -1.06 -1.48", "Y1 | 0.50 0.56 -2.10 | 0.04 0.05 0.12 | 0.00 0.02 | 2.15 2.20", "Y2 | 0.58 -2.04 1.14 | -0.07 -0.08 -0.01 | 0.00 0.03 | 2.22 2.22", "Y3 | -2.11 0.30 1.15 | -0.08 -0.05 -0.01 | 0.00 0.02 | 2.22 2.20", "O2 | -0.87 -1.04 2.62 | -0.01 0.01 0.00 | 0.00 0.01 | -1.49 -1.49", "Y4 | -1.85 -2.14 -1.64 | 0.04 0.05 0.08 | 0.00 0.07 | 2.20 2.21", "Y5 | 0.43 3.21 1.15 | 0.08 0.01 -0.07 | 0.00 0.00 | 2.24 2.25", "Y6 | 3.16 0.85 1.16 | -0.01 0.07 -0.08 | 0.00 0.00 | 2.24 2.23", "Y7 | 2.89 3.31 -1.65 | -0.07 -0.07 0.08 | 0.00 0.00 | 2.20 2.23", "O3 | 4.30 2.14 -0.38 | 0.14 0.04 -0.02 | 0.00 0.00 | -1.50 -1.49", "O4 | 4.45 4.29 -2.73 | -0.01 -0.01 0.00 | 0.00 0.00 | -1.47 -1.49"]}, "curves_in_HSE06": {"columns": "x | Q in u½Å | the cell's energy in eV above its own minimum, of N_O(+1) | of N_O(0). Brackets mark a point that the curve leaves out, as one charge's electrons are changing their state there or before it, and a dash one that wasn't obtained.", "points": ["-0.27 | -1.54 | 2.687 | –", "-0.22 | -1.24 | 1.460 | –", "-0.16 | -0.90 | 0.619 | –", "-0.13 | -0.72 | 0.357 | (4.567)", "0.00 | 0.00 | 0.000 | (3.937)", "0.14 | 0.80 | 0.212 | 2.955", "0.29 | 1.60 | 0.604 | 1.997", "0.43 | 2.40 | 0.984 | 1.279", "0.57 | 3.20 | 1.284 | 0.749", "0.71 | 4.00 | 1.475 | 0.358", "0.86 | 4.80 | 1.563 | 0.099", "1.00 | 5.60 | 1.668 | 0.000", "1.18 | 6.58 | 1.999 | 0.197", "1.30 | 7.26 | 2.495 | 0.646", "1.42 | 7.92 | 3.324 | 1.452", "1.53 | 8.54 | 4.536 | 2.659"]}, "host_crystal": {"primitive_cell_Å": ["5.3045 5.3045 5.3045", "5.3045 -5.3045 -5.3045", "-5.3045 5.3045 -5.3045"], "supercell_matrix": [[-1, 1, 0], [0, -1, 1], [1, 2, 1]], "nearest_image_Å": 15, "means_over_directions_in_r²SCAN": {"optical_permittivity": 3.75, "static_permittivity": 12.8, "mean_longitudinal_optical_phonon_meV": 74}, "masses_of_one_band_and_valley_in_HSE06": {"electron": {"density_of_states": 0.52, "harmonic_mean": 0.52}, "hole": {"density_of_states": 2.9, "harmonic_mean": 2.5}}}, "notes_on_the_results": {"notes_with_values_in_HSE06_unless_they_name_another_method": ["N_O(+1) is never the lowest charge (a negative U), by at least 0.29 eV: +2 and 0 are equal at 1.78 eV from the valence band's edge.", "In the search for starts N_O(+1) had another spin within 0.1 eV, so its spin is undecided.", "At the other charge's structure N_O(+1) has a lower electronic state than the one whose values are given: by 0.88 eV in HSE06 (net spin 2 μB), 1.28 eV in DD-r²SCAN (net spin 2 μB) and 1.16 eV in HISS (net spin 2 μB).", "In HSE06, DD-r²SCAN, HISS and r²SCAN the carrier changes its orbital on the defect between the minima. The curves keep to one orbital, so barriers beyond that change are less sure.", "In HSE06, DD-r²SCAN, HISS and r²SCAN an atom moves by over 0.6 Å, so one straight vibration describes the change only roughly."]}, "run_times": ["HSE06 relaxation and search for lower electronic states in our DFT code, 3 runs (160 atoms): 28 to 55 s each on one H100.", "HSE06 in our DFT code: both charges' relaxations, the points of both curves, and the searches for lower electronic states (160 atoms): 363 s on one H100.", "HSE06 relaxation of the perfect supercell, and band edges in the primitive cell, in our DFT code (160 atoms): 20 s on one H200.", "HSE06 electron–phonon couplings with the band edges in our DFT code (160 atoms): 141 s on one H100.", "DD-r²SCAN in our DFT code: both charges' relaxations, the points of both curves, and the searches for lower electronic states (160 atoms): 461 s on one H100.", "DD-r²SCAN relaxation of the perfect supercell, and band edges in the primitive cell, in our DFT code (160 atoms): 20 s on one H200.", "HISS in our DFT code: both charges' relaxations, the points of both curves, and the searches for lower electronic states (160 atoms): 407 s on one H100.", "HISS relaxation of the perfect supercell, and band edges in the primitive cell, in our DFT code (160 atoms): 37 s on one H200.", "r²SCAN in our DFT code: both charges' relaxations, the points of both curves, and the searches for lower electronic states (160 atoms): 1,839 s on 32 vCPUs (AMD EPYC 9755).", "r²SCAN relaxation of the perfect supercell, and band edges in the primitive cell, in our DFT code (160 atoms): 18 s on 32 vCPUs (AMD EPYC)."]}